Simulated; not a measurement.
{"formula": "Nb2V3Mo", "space_group": "R-3m", "property": "optical response and colour of a metal", "method": {"name": "r²SCAN", "program": "dft", "known_error": "In our tests on 21 metals, its reflectance near 633 nm missed the measured one by 4 percentage points in the median, but by 19 to 28 in copper, TiN and AuAl₂, and in an earlier test by 38 in VN."}, "notes": ["The spectrum is that of independent particles, without local fields or spin–orbit coupling. The free electrons' damping isn't calculated, but taken as 0.1 eV. The transitions between bands are smeared by 0.1 eV, and their lifetimes, which would smooth peaks and dips, are left out.", "A reflectance is a flat surface's at normal incidence, and the colour is that of its mirror reflection in daylight. They and ε are means over polarisations. The film is free-standing and has that mean ε, and the sunlight is AM1.5G. The sphere is far smaller than the wavelength, and a value for a range is a mean over photon energy.", "The lowest plasmon is taken as the first energy at which ε₁ rises through zero with an ε₂ under 2, or under 5 if that zero is sharp. The strongest peak of energy loss can lie far higher. Over 8 eV ε₁ often grazes zero, so the plasmon can be many eV wide, and another zero could have counted. Its energy hasn't been tested against measurement."], "structure": {"cell": {"a": 5.123, "c": 12.352}, "sites": [["Nb", "6c", 0, 0, 0.3756], ["V", "9d", 0.5, 0, 0.5], ["Mo", "3a", 0, 0, 0]], "relaxed_in": "r²SCAN", "starting_structure": "a calculated one from the Alexandria database"}, "values": {"unscreened_plasma_energy_of_free_electrons_eV": 3.32, "least_unscreened_plasma_energy_over_polarisations_eV": 3.02, "polarisation_of_plasmon_and_onset": "along c", "lowest_plasmon_eV": 10.28, "interband_onset_eV": null, "reflectance_percent": {"450 nm": 64, "550 nm": 62, "633 nm": 62, "650 nm": 63}, "permittivity_at_633_nm": {"ε1": 3.1, "ε2": 38}, "interband_ε2": {"0.5 eV": 57, "0.75 eV": 43, "1 eV": 40, "1.25 eV": 44, "1.5 eV": 47, "2 eV": 37, "3 eV": 19, "5 eV": 15}, "colour_CIELAB": {"L*": 83, "a*": 0, "b*": -1, "C*": 1}, "sunlight_absorbed_by_an_opaque_piece_percent": 38, "daylight_through_a_10_nm_film_percent": 11, "width_of_hyperbolic_range_eV": 0.0, "absorption_of_a_small_sphere_in_water_um2_per_um3": {"400 to 700 nm": 9.2, "700 to 1350 nm": 2.6}, "mean_interband_ε2_from_800_to_2500_nm": 44}, "ground_state": {"method": "r²SCAN", "program": "dft", "energy_above_hull_meV_per_atom": 0, "magnetic_order": "none"}, "notes_on_the_results": {"notes": ["The free electrons' plasma energy is 3.32 eV (3.0 across c and 3.9 along c). The plasmon is given for light polarised along c, where the crystal conducts best. That polarisation's ε₁ first rises through zero at 0.63 eV, but with an ε₂ of 47 that is too damped to count as a plasmon. The lowest zero that is sharp, or has little loss, is the plasmon at 10.28 eV.", "Up to 8 eV, the mean ε₂ of the transitions between bands has a local peak of 24 at 4.5 eV. For light polarised along c, the ε₂ of the transitions between bands is already over 1 at 0.3 eV, the lowest energy that is looked at, so no onset is given. A clear window, in which it stays under 1 just above the plasmon, is looked for only where the plasmon lies under 5 eV.", "The absorption of a small sphere of it in water has no strong, clear peak between 0.5 and 5 eV, but rises to 25 μm² per μm³ by 5 eV. The sphere's plasmon needs ε₁ near −3.5 and a small ε₂.", "From 3.59 eV to 4.26 eV, ε₁ is negative for one polarisation and positive for another, and that is the widest of several such stretches. But to count as hyperbolic it has to be larger in size than ε₂ in both, and no such range is 0.05 eV wide. Within that stretch it comes nearest at 3.92 eV, where ε is 1.5 + 19i across c and −2.8 + 21i along c."]}, "run_times": {"this_property": ["r²SCAN single point with independent-particle optics (6 atoms, 9×9×9 k-mesh, 100 bands, k·p interpolation between the k-points): 53 s on 4 vCPUs (AMD EPYC)."]}}